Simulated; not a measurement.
{"formula": "Ba2Mn3As2O2", "space_group": "I4/mmm", "property": "surface energy and work function", "of": {"face": "(1 1 2)", "termination": "half a plane of Mn, with Ba at 0.51 Å beneath it as cut"}, "method": {"name": "r²SCAN on a slab", "program": "dft", "known_error": "In our r²SCAN tests on four faces of Fe and Ni, work functions were 0.25 to 1.0 eV too low, and Fe's mean surface energy matched measurement; other magnets' are untested."}, "notes": ["Those differ slightly, which adds to the error of any difference between the runs, and can by itself fail a check.", "The slab was started in the crystal's magnetic order, and no other was tried at the face.", "The surface stress is rough: in our test on one face of a metal, it went from 0.8 to 1.9 N/m with the mesh and the thickness.", "The moments are sizes, for each element's outermost atoms, however deep those lie. Each is within a sphere whose radius is about 0.4 of its atom's shortest bond, so a change in that bond at the face changes the value by that alone.", "The cut leaves half of one plane on each side, and a face that ends in a whole plane can have very different values.", "The slab is bare and stoichiometric. A learned potential (PET-OMat) chose its cut and starting positions, from which r²SCAN relaxed it. A reconstruction may have been missed, and no other thickness was tried.", "The remaining notes are on the crystal's structure and ground state.", "r²SCAN can give a metal moments that are too large, or that the real one lacks, and can choose the wrong order.", "r²SCAN's large moments on Mn made several metals' volumes over 5% too large in our tests."], "caution": "The crystal's structure or ground state is in some doubt; see the notes after the results.", "structure": {"cell": {"a": 4.213, "c": 19.961}, "sites": [["Ba", "4e", 0, 0, 0.411], ["Mn", "2a", 0, 0, 0], ["Mn", "4d", 0, 0.5, 0.25], ["As", "4e", 0, 0, 0.1766], ["O", "4c", 0, 0.5, 0]], "relaxed_in": "r²SCAN", "starting_structure": "a calculated one from the Materials Project", "slab": {"atoms": 72, "thickness_A": 11.4, "surface_cell": {"a": 5.96, "b": 20.83, "gamma": 90.0}}}, "values": {"surface_energy_J_per_m2": 1.04, "work_function_eV": 2.4, "tensile_surface_stress_averaged_over_directions_N_per_m": 0.2, "outer_atoms_move_out_from_slab_middle_A": {"Mn": -0.29}, "moment_within_spheres_of_topmost_atoms_μB": {"Mn": 4.01}, "their_moment_within_spheres_in_the_crystal_μB": {"Mn": 3.96}}, "ground_state": {"method": "r²SCAN", "program": "dft", "energy_above_hull_meV_per_atom": 0, "magnetic_order": "antiferromagnetic"}, "notes_on_the_results": {"notes": ["The cut breaks 6.4 Ba–As (3.45 Å), 6.4 Ba–O (2.75 to 2.76 Å), 6.4 Mn–As (2.56 to 2.57 Å), 6.4 Mn–Mn (2.98 Å) and 3.2 Mn–O (2.10 to 2.11 Å) bonds per nm², for the two new faces together.", "Another cut of this face gives 1.19 J/m², as the mean of its two sides.", "The remaining notes are on the crystal's structure and ground state.", "In its magnetic order, a distortion shifts atoms by up to 0.01 Å, which is averaged out in the structure that is given."]}, "run_times": {"this_property": ["The learned potential PET-OMat, first guess at the structure, which DFT may not use (18 atoms): 11 s on 4 vCPUs (AMD EPYC).", "The learned potential PET-OMat, screening and relaxations of candidate slabs, 5 runs: from 47 s (at most 96 atoms, 1 face) to 1.8 min (at most 96 atoms, 12 faces) on 16 vCPUs, summing to 5.1 min.", "r²SCAN relaxation in a fixed cell, 2 runs (spin-polarised, cell with vacuum, 6 steps): 65 s (18 atoms, 81 k-points) and 12 min (72 atoms, 14 k-points) on 16 vCPUs (AMD EPYC).", "r²SCAN relaxation in a fixed cell, 2 runs (72 atoms, 14 k-points, spin-polarised, cell with vacuum, 7 steps): 6.2 to 7.9 min each on 32 vCPUs (AMD EPYC).", "r²SCAN single point, 6 runs (spin-polarised): from 50 s (18 atoms, 676 k-points) to 13 min (72 atoms, 30 k-points, cell with vacuum) on 16 vCPUs (AMD EPYC), summing to 20 min.", "r²SCAN single point, 2 runs (72 atoms, 30 k-points, spin-polarised, cell with vacuum): 5.9 to 10 min each on 32 vCPUs (AMD EPYC).", "r²SCAN relaxation in a fixed cell (36 atoms, 49 k-points, spin-polarised, cell with vacuum, 6 steps): 37 min on 16 vCPUs (AMD EPYC).", "r²SCAN single point (36 atoms, 100 k-points, spin-polarised, cell with vacuum): 23 min on 16 vCPUs (AMD EPYC).", "Together these used 42 vCPU-hours.", "These runs were for 5 cuts of its faces together."]}}